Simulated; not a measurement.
{"property": "capture of carriers at a defect's level", "host": "anatase TiO₂", "formula": "TiO2", "space_group": "I4_1/amd", "defect": "Fe on a site of Ti", "symbol": "Fe_Ti", "level": "(+2/+1)", "series": ["Capture at the levels of Fe_Ti in anatase TiO₂", "Capture at the (+2/+1) level of Fe_Ti in anatase TiO₂, alone and with a neighbouring defect", "Capture at the (+2/+1) level of defects on a site of Ti in anatase TiO₂", "Capture at the (+2/+1) level of Fe on a cation's site, in several hosts"], "method": "Every value is calculated by DFT, and not measured, in our plane-wave PAW DFT code. Each is under its method's name: the screened hybrid HSE06; DD-r²SCAN, which is r²SCAN with a share of 1/ε∞ = 0.166 of unscreened exact exchange; the middle-range hybrid HISS; or plain r²SCAN, whose gap is too narrow. The cell has 162 sites, on r²SCAN's lattice, with one mean-value k-point and smooth cutoffs centred on 510 eV (HSE06 and HISS) and 540 eV (DD-r²SCAN and r²SCAN). Each charge's start came from a search of many sites, shapes and spins in r²SCAN and HSE06. HSE06 relaxed those starts. To find two states that a downhill path joins, one charge's structure is then given the other charge and relaxed. Each method relaxed both states at those spins, and followed each along the line through the minima, with closed shells kept unpolarised. Lower electronic states were searched for at both minima's structures, and not at the other points. The points take a looser SCF tolerance than the default, which moved a test's energy by under 0.2 meV. Where the carrier leaves its orbital on the defect, the difference of the two curves is extended as a straight line. Levels have Kumagai and Oba's correction (Phys. Rev. B 89, 195205), and count from that method's own band edges. The ions beyond the cell are added, as a second vibration that a point charge displaces, to the relaxation energies, Huang–Rhys factors, light, barriers and cross-sections. Cross-sections follow Alkauskas, Yan and Van de Walle (Phys. Rev. B 90, 075202), on each method's anharmonic curves. All take HSE06's electron–phonon coupling with the bands within 26 meV of the edge, uncorrected for the cell's charge, and a point charge's Sommerfeld factor at HSE06's harmonic mean mass. That analysis is by our own code. There is no spin–orbit coupling, dispersion term, vibrational entropy or narrowing of the gap by vibrations.", "lab_check": {"result": "This kind missed most of the marks that were set before it was compared with measurements. Only its levels passed. The figures are HSE06's, mostly for Si, Ge and GaN, and no gate oxide or silicon nitride was checked.", "levels": "Passed in HSE06 and DD-r²SCAN, and missed in the other two. 55 of 57 were found, and missed by 0.13 eV on average (10% of the gap), and by up to 0.67. DD-r²SCAN's missed by 0.13, HISS's by 0.18 and r²SCAN's by 0.28. Differences within a host missed by 0.14 eV, which is 90% of their mean size, though those over 0.2 eV had the right sign in 93% of pairs. The only three in oxides (Ga₂O₃ and ZnO) were all about 0.4 eV too shallow (34 to 71% of their depth). HSE06's gaps of GaN and AlN are 8% too narrow, and the other hybrids' 5 to 16% too wide. Oxides' gaps may be further off.", "relaxation_energies": "Missed. 20 were too large by 0.17 eV on average (53% of the measured mean), as an offset and not a factor, and the other hybrids' were larger still. In GaN about 0.07 eV of that comes from how the measured ones are defined. Changes within a host were good to 28%, and those over 0.1 eV had the right sign in 96% of pairs. Ten phonon energies were 37% too low, largely as they leave out the ions beyond the cell.", "light": "Missed. All 16 energies were too low, by 0.45 eV on average (17%; DD-r²SCAN's missed by 12% and HISS's by 11%) and by up to 1.3 in ZnO, though changes over 0.2 eV within a host all had the right sign. Ten widths in GaN were within 11% on average, but their order was unreliable.", "cross_sections": "Missed badly. 30 of 44 got a value. The 16 that release under three times their relaxation energy were off by a median factor of 10, and by up to 10⁵. The other 14 were off by a median factor of about 6,000, and by up to 10¹⁰ or more, nearly all too low, as were all 7 at attractive centres.", "barriers": "Missed. The cross-sections' own had a value for only 11, which missed by 0.02 eV on average, or as much as their size. Of the 16 classical barriers on the curves, 8 were under 0.1 eV, and the rest were 0.12 to 2.3 eV. So a high barrier or a small cross-section here doesn't show that the real capture is slow."}, "known_error": "A random sample, of 69 levels of 25 defects, was repeated in HSE06 in a cell about twice as large, at one k-point. In gaps over 2 eV the levels moved by 0.3% of the gap on average, the relaxation energies by 1.5% of their mean and the barriers by 5% of theirs. In narrower gaps those were 1.3%, 7% and 27%, the last mostly in a few cases. Cross-sections typically moved under twofold, but at worst by over 10⁵ (in Ge). By the later, fuller set of those repeats, about one in nine distances between the minima, and one in seven Huang–Rhys factors, moved by 10% or more. Searching 26 crossings in all coordinates changed their barriers by about 20% of their mean, and lowered 5 by over 0.1 eV. In a small cell, VASP's HSE06 repeated 172 sums of the two relaxation energies to 0.3% of their mean in the wider gaps, and to 0.5% in the narrower. In one more it ended in another electronic state, and was 55% higher. A barrier that rests on an extended curve is rough. Searching 47 defects again, with three times the random moves, found a state that was over 0.1 eV lower at 5 of their 154 stable charges (3%), all in oxides.", "definitions": "Q is the mass-weighted distance along the straight line from the higher charge's minimum (x = 0) to the lower's (x = 1). A charge's relaxation energy is its energy at the other's structure above its own minimum. Its phonon energy is from the cell's curvature along Q about that minimum, and its Huang–Rhys factor counts the phonons in its relaxation. A barrier on the curves is the least classical energy at which the two states meet, with the carrier at its band's edge. Tunnelling or a crossing off the line can make a real activation energy far lower, and a repulsive centre's field adds to it. Marcus's is (released − λ)²/4λ, for the mean relaxation energy λ, where the two are within twofold. A capture is inverted if it releases more than the final charge's relaxation energy. Light's energies are vertical ones, between the level and that band's edge. They're given where they lie in the gap and both charges keep the carrier on the defect, and don't show that it glows. A width is at half height, for a Gaussian. It takes one vibration along the line for all those in the cell, and so is narrower than they would give wherever soft and stiff ones both take part. A cross-section is for direct capture by many phonons alone, into one final structure, and is the coefficient over √(3kT/m), with the density-of-states mass. It leaves out capture through excited or hydrogen-like states, other vibrations, Auger capture and light, so a real one can be far larger. The carrier is taken to be in its band, though many oxides trap holes by themselves. A host's atom between the sites, with an empty site beside it, has sometimes just swung aside by about 1 Å, with its bonds whole. A small v is a vacancy.", "notes_with_values_in_HSE06_unless_they_name_another_method": ["In this host HSE06 traps a hole with no defect, about 0.51 eV from its band's edge. So a defect binds one only by as much as its level is deeper than that.", "Some of these results are doubtful; see the notes after them."], "band_gap_eV": {"HSE06": 3.68, "DD-r²SCAN": 3.97, "HISS": 4.47, "r²SCAN": 2.52}, "level_above_valence_band_eV": {"HSE06": 0.74, "DD-r²SCAN": 0.93, "HISS": 1.26, "r²SCAN": 0.1}, "distance_between_the_minima_u½Å": {"HSE06": 2.2, "DD-r²SCAN": 2.2, "HISS": 2.29, "r²SCAN": 1.82}, "longest_move_of_an_atom_Å": {"HSE06": 0.22, "DD-r²SCAN": 0.22, "HISS": 0.21, "r²SCAN": 0.18}, "part_of_each_relaxation_energy_from_ions_beyond_the_cell_eV": 0.24, "states": [{"charge": 2, "net_spin_μB": 4, "structure_in_HSE06": "One Fe lies on a 6-fold site of Ti, with 6 O at 1.77 to 1.90 Å.", "relaxation_is_a_rough_one_from_an_extended_curve_in": "r²SCAN", "relaxation_energy_eV": {"HSE06": 0.97, "DD-r²SCAN": 1.0, "HISS": 1.28, "r²SCAN": 0.63}, "phonon_energy_meV": {"HSE06": 37, "DD-r²SCAN": 38, "HISS": 41, "r²SCAN": 32}, "Huang_Rhys_factor": {"HSE06": 22.0, "DD-r²SCAN": 22.0, "HISS": 28.0, "r²SCAN": 14.0}}, {"charge": 1, "net_spin_μB": 3, "structure_in_HSE06": "One Fe lies on a 6-fold site of Ti, with 6 O at 1.85 to 1.87 Å.", "relaxation_energy_eV": {"HSE06": 1.21, "DD-r²SCAN": 1.23, "HISS": 1.35, "r²SCAN": 0.9}, "phonon_energy_meV": {"HSE06": 45, "DD-r²SCAN": 45, "HISS": 46, "r²SCAN": 44}, "Huang_Rhys_factor": {"HSE06": 24.0, "DD-r²SCAN": 24.0, "HISS": 27.0, "r²SCAN": 17.0}}], "electron_capture": {"reaction": "Fe_Ti(+2) + e⁻ → Fe_Ti(+1)", "centre": "attractive", "energy_released_eV": {"HSE06": 2.94, "DD-r²SCAN": 3.04, "HISS": 3.21, "r²SCAN": 2.42}, "barrier_rests_on_an_extended_curve_in": "HSE06, DD-r²SCAN and HISS", "Marcus's_barrier_eV": {"HSE06": 0.78, "DD-r²SCAN": 0.83, "HISS": 0.68, "r²SCAN": 0.9}, "emitted_light_eV": {"HSE06": 1.73, "DD-r²SCAN": 1.81, "HISS": 1.86, "r²SCAN": 1.52}, "its_width_at_0_K_eV": {"HSE06": 0.58, "DD-r²SCAN": 0.59, "HISS": 0.6, "r²SCAN": 0.55}, "doubts_on_the_cross_section": "An attractive centre often captures much faster through its hydrogen-like states.", "direct_multiphonon_cross_section_at_300_K_cm²": {"HSE06": 2.6e-21, "DD-r²SCAN": 8e-22, "HISS": 9.2e-22, "r²SCAN": 1.6e-20}, "its_range_among_the_hybrids_in_decades": 0.5, "in_HSE06": {"coupling_eV_per_u½Å": 0.015, "coupling_taken_at": "Fe_Ti(+2)", "Sommerfeld_factor_at_300_K": 5.4, "coefficient_at_300_K_cm³_per_s": 3.2e-14, "cross_section_cm²": {"150 K": 4.9e-22, "450 K": 1.8e-20}, "its_activation_energy_near_300_K_eV": 0.1}}, "hole_capture": {"reaction": "Fe_Ti(+1) + h⁺ → Fe_Ti(+2)", "centre": "repulsive", "energy_released_eV": {"HSE06": 0.74, "DD-r²SCAN": 0.93, "HISS": 1.26, "r²SCAN": 0.1}, "barrier_rests_on_an_extended_curve_in": "HSE06, DD-r²SCAN and r²SCAN", "barrier_on_the_curves_eV": {"HSE06": 0.02, "DD-r²SCAN": 0.0, "HISS": 0.0}, "Marcus's_barrier_eV": {"HSE06": 0.03, "DD-r²SCAN": 0.01, "HISS": 0.0, "r²SCAN": 0.15}, "absorbed_light_that_frees_the_carrier_eV": {"HSE06": 1.95, "DD-r²SCAN": 2.16, "HISS": 2.61, "r²SCAN": 1.0}, "direct_multiphonon_cross_section_at_300_K_cm²": {"HSE06": 1.8e-15, "DD-r²SCAN": 3.3e-15, "HISS": 3.9e-15, "r²SCAN": 3.2e-17}, "its_range_among_the_hybrids_in_decades": 0.3, "in_HSE06": {"coupling_eV_per_u½Å": 0.044, "coupling_taken_at": "Fe_Ti(+2)", "Sommerfeld_factor_at_300_K": 0.14, "coefficient_at_300_K_cm³_per_s": 1.7e-08, "cross_section_cm²": {"150 K": 1.2e-15, "450 K": 2e-15}, "its_activation_energy_near_300_K_eV": 0.01}}, "agreement_between_methods": {"the_level_lies": {"in the gap's lower half": "HSE06, DD-r²SCAN, HISS and r²SCAN"}, "the_lower_barrier_on_the_curves_is": {"the hole's": "HSE06, DD-r²SCAN, HISS and r²SCAN"}, "the_electron's_capture_is": {"inverted": "HSE06, DD-r²SCAN, HISS and r²SCAN"}, "the_hole's_capture_is": {"not inverted": "HSE06, DD-r²SCAN, HISS and r²SCAN"}, "range_of_λ_among_the_hybrids_as_percent_of_its_mean": 19}, "atoms_in_HSE06": {"orbital_that_takes_the_carrier": "By Löwdin's projections at x = 0.5 and one k-point, which can make like atoms differ, it has 61% on O6 (mostly p), 10% on O2 (mostly p) and 8% on O4 (mostly p), and 1% on the half of the atoms that is furthest from the defect.", "bonds_and_near_distances_that_change_most_Å_from_+2_to_+1": ["Ti1–O6 2.335 → 2.013", "O2–O6 2.54 → 2.68", "O6–Ti2 2.159 → 2.023", "Ti1–O8 1.866 → 1.973", "O1–Fe1 1.775 → 1.866", "Ti2–O9 1.816 → 1.903", "O7–Ti3 2.067 → 1.993"], "columns": "atom | place at x = 0, in Å from the defect's middle | move to x = 1, in Å | moments at x = 0 and 1, in μB | Bader charges likewise", "nearest_atoms": ["Fe1 | 0.00 0.00 0.00 | -0.01 -0.11 -0.05 | 2.64 2.79 | 2.06 2.08", "O1 | -0.01 1.73 -0.40 | 0.00 -0.01 -0.01 | 0.04 0.03 | -1.06 -1.11", "O2 | 1.78 -0.15 0.29 | 0.04 0.05 0.02 | 0.17 0.03 | -1.05 -1.10", "O3 | -0.01 0.02 1.83 | 0.00 -0.12 -0.03 | 0.02 0.02 | -1.07 -1.08", "O4 | -1.81 -0.14 0.31 | -0.02 0.04 0.00 | 0.12 0.03 | -1.09 -1.10", "O5 | -0.01 -0.14 -1.86 | 0.01 0.03 -0.04 | 0.04 0.02 | -1.10 -1.08", "O6 | 0.00 -1.89 -0.18 | -0.01 -0.04 -0.22 | 0.83 0.03 | -0.70 -1.10", "Ti1 | -0.01 -2.01 -2.51 | 0.00 0.00 0.10 | 0.01 0.01 | 2.43 2.45", "Ti2 | 0.00 -4.04 0.01 | -0.01 0.13 -0.01 | 0.00 0.00 | 2.43 2.45", "O7 | -0.01 -3.81 -1.93 | 0.00 -0.04 -0.04 | 0.00 -0.01 | -1.22 -1.22", "O8 | -0.01 -1.99 -4.38 | 0.00 0.02 -0.01 | 0.00 0.00 | -1.20 -1.22", "O9 | -0.01 -5.80 -0.44 | 0.00 0.04 0.00 | 0.00 0.00 | -1.20 -1.22", "Ti3 | -0.01 -5.80 -2.46 | 0.01 0.02 0.03 | 0.00 0.00 | 2.45 2.45"]}, "curves_in_HSE06": {"columns": "x | Q in u½Å | the cell's energy in eV above its own minimum, of Fe_Ti(+2) | of Fe_Ti(+1). Brackets mark a point that the curve leaves out, as one charge's electrons are changing their state there or before it, and a dash one that wasn't obtained.", "points": ["-1.75 | -3.85 | 2.612 | (5.037)", "-1.30 | -2.85 | 1.408 | (3.625)", "-0.86 | -1.88 | 0.605 | (2.588)", "-0.42 | -0.92 | 0.143 | 1.843", "0.00 | 0.00 | 0.000 | 0.967", "0.25 | 0.55 | 0.050 | 0.564", "0.50 | 1.10 | 0.198 | 0.261", "0.75 | 1.65 | 0.437 | 0.068", "1.00 | 2.20 | (0.730) | 0.000", "1.36 | 3.00 | (0.997) | 0.164", "1.68 | 3.70 | – | 0.634", "1.98 | 4.36 | – | 1.440", "2.27 | 4.98 | – | 2.650"]}, "host_crystal": {"primitive_cell_Å": ["-3.7775 0.0000 0.0000", "0.0000 -3.7775 0.0000", "1.8888 1.8888 4.7904"], "supercell_matrix": [[2, -1, 2], [1, -2, -2], [4, 1, 1]], "nearest_image_Å": 12.8, "means_over_directions_in_r²SCAN": {"optical_permittivity": 6.02, "static_permittivity": 47.8, "mean_longitudinal_optical_phonon_meV": 100}, "masses_of_one_band_and_valley_in_HSE06": {"electron": {"density_of_states": 0.86, "harmonic_mean": 0.61}, "hole": {"density_of_states": 1.5, "harmonic_mean": 1.4}}}, "notes_on_the_results": {"notes_with_values_in_HSE06_unless_they_name_another_method": ["The search for starts, in HSE06 or r²SCAN, met a state well under its own lowest Fe_Ti(+2), at this charge or another, in which the host had rearranged further or another defect had formed. That state wasn't taken as a start.", "In the search for starts Fe_Ti(+2) had another spin within 0.1 eV, so its spin is undecided.", "The search for starts, in HSE06 or r²SCAN, met a state well under its own lowest Fe_Ti(+1), at this charge or another, in which the host had rearranged further or another defect had formed. That state wasn't taken as a start.", "At the other charge's structure Fe_Ti(+1) has a lower electronic state than the one whose values are given: by 0.40 eV in HISS (net spin 1 μB).", "In HSE06 and DD-r²SCAN the carrier changes its orbital on the defect between the minima. The curves keep to one orbital, so barriers beyond that change are less sure.", "With no defect, this host traps two holes in HSE06 as an O–O bond, and this level is little deeper than that, if at all. "]}, "run_times": ["HSE06 relaxation and search for lower electronic states in our DFT code, 3 runs (162 atoms): 33 to 40 s each on one H100.", "HSE06 in our DFT code: both charges' relaxations, the points of both curves, and the searches for lower electronic states (162 atoms): 286 s on one H100.", "HSE06 relaxation of the perfect supercell, and band edges in the primitive cell, in our DFT code (162 atoms): 15 s on one H100.", "HSE06 electron–phonon couplings with the band edges in our DFT code (162 atoms): 207 s on one H100.", "DD-r²SCAN in our DFT code: both charges' relaxations, the points of both curves, and the searches for lower electronic states (162 atoms): 459 s on one H100.", "DD-r²SCAN relaxation of the perfect supercell, and band edges in the primitive cell, in our DFT code (162 atoms): 18 s on one H100.", "HISS in our DFT code: both charges' relaxations, the points of both curves, and the searches for lower electronic states (162 atoms): 427 s on one H100.", "HISS relaxation of the perfect supercell, and band edges in the primitive cell, in our DFT code (162 atoms): 43 s on one H100.", "r²SCAN in our DFT code: both charges' relaxations, the points of both curves, and the searches for lower electronic states (162 atoms): 1,355 s on 32 vCPUs (AMD EPYC 9755).", "r²SCAN relaxation of the perfect supercell, and band edges in the primitive cell, in our DFT code (162 atoms): 27 s on 32 vCPUs (AMD EPYC 9755)."]}